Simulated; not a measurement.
{"formula": "LaWGe3", "space_group": "P6_3/mmc", "property": "electric field gradients and quadrupole couplings", "method": {"name": "r²SCAN", "program": "dft", "known_error": "In our tests on 74 crystals, 83 quadrupole couplings of various elements lay typically 10% from the measured ones, and within 25% four times in five, though small ones can be far off."}, "notes": ["The gradients are for atoms at rest. Vzz is the tensor's principal value of largest size. A coupling is the size of eQVzz/h, for the isotope's tabulated quadrupole moment Q (Stone, IAEA, INDC(NDS)-0833, 2021).", "Spin–orbit coupling is left out, which can move the gradients at and beside W. In our tests it moved some heavy elements' by next to nothing, and Bi's in Bi₂Se₃ by over half.", "We haven't compared a gradient at W with measurement, so the known error doesn't cover it."], "caution": "Some of these results are doubtful; see the notes after them.", "structure": {"cell": {"a": 6.301, "c": 5.763}, "sites": [["La", "2c", "1/3", "2/3", 0.25], ["W", "2a", 0, 0, 0], ["Ge", "6h", 0.8015, 0.603, 0.25]], "relaxed_in": "r²SCAN", "starting_structure": "a guess, made by putting other elements into another crystal's structure, and relaxing or resizing it with learned potentials"}, "values": {"sites": {"La": {"Vzz_1e21_V_per_m2": -1.28, "asymmetry": 0.0, "Vzz_axis": "along c", "isotope": "139La", "quadrupole_coupling_size_MHz": 6.38, "highest_NQR_line_MHz": 1.37}, "W": {"Vzz_1e21_V_per_m2": -12.3, "asymmetry": 0.0}, "Ge": {"Vzz_1e21_V_per_m2": 5.64, "asymmetry": 0.34, "isotope": "73Ge", "quadrupole_coupling_size_MHz": 26.7, "highest_NQR_line_MHz": 4.41}}}, "ground_state": {"method": "r²SCAN", "program": "dft", "energy_above_hull_meV_per_atom": 61, "magnetic_order": "none"}, "notes_on_the_results": {"notes": ["At W and Ge, a coarser mesh of k-points may change the gradient by up to a quarter, or by 0.04 × 10²¹ V/m² where it is small."]}, "run_times": {"this_property": ["r²SCAN single point with electric field gradients (10 atoms, 2,366 k-points): 14 s on 16 vCPUs (AMD EPYC).", "r²SCAN single point with electric field gradients (10 atoms, 1,100 k-points): 23 s on 4 vCPUs (AMD EPYC).", "Together these used 5.3 vCPU-minutes."]}}